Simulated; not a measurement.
{"subject": "Segregation of O as an interstitial to the coincidence interface of tetragonal MoSi2(110) with O-terminated α-quartz SiO2(0001)", "series": ["Guests as interstitials at the coincidence interface of tetragonal MoSi2(110) with O-terminated α-quartz SiO2(0001), in which the guest changes", "O as an interstitial at the interfaces of MoSi2 (C11b), in which the other material or the faces that meet changes"], "method": "Plane-wave PAW r²SCAN, at a cutoff of 540 eV, with no spin–orbit coupling, zero-point energy or entropy. The periodic cell has 260 sites and one guest for every 1.59 nm² of the interface, 13.6 Å from its images. Its size is fixed, and its second interface, whose atoms are held, is 11.6 Å away across the MoSi2. The learned potential PET-MAD proposed forms at the interface from 66 starts. r²SCAN relaxed 7 of those forms, mostly the likeliest to be lowest. The perfect crystal, in a cell of 81 sites, was searched likewise. One of the forms at the interface came instead from our search for this guest's hops. Throughout, the perfect crystal included, the guest is an added atom. It may prefer another sort of site, which isn't compared here. A guest beside a vacancy wasn't tried, and a large one may lie lower there. Nor was it tried on the sites of the SiO2 or inside that, where it may lie lower. Relaxations ran to 0.015 eV/Å, looser than the program's default, on 2 k-points with a Gaussian smearing of 0.25 eV. Each energy is a single point on 16 k-points, at a smearing of 0.15 eV, with a search for lower electronic states, extrapolated to no smearing. In those the program solves a few k-points and interpolates to the rest, which isn't its default, and the search's trials take a coarser mesh. The other cells' meshes are about as dense. The other methods are such single points on r²SCAN's lowest structures, scaled to their own volume of MoSi2: PBEsol (510 eV, lengths × 0.9978) and RPBE (510 eV, lengths × 1.0101). Neighbours are an element's atoms up to 1.25 times as far as its nearest. A segregation energy is a form's energy less that of the guest's lowest form in the perfect crystal, so a negative one means that the interface binds it. The perfect crystal's lowest form was also relaxed in r²SCAN in a cell of 432 sites. That changes its lowest energy by -0.08 eV in r²SCAN, -0.08 eV in PBEsol and -0.08 eV in RPBE, and the segregation energies count from there. Whether the guest would dissolve or precipitate isn't tested.", "known_errors": "In our tests on 6 cases at interfaces, twice the area moved the lowest segregation energy by 0.04 eV on average (8% of the mean size, and at most 0.11 eV), and the change in the work of separation by 0.07 eV on average (8% of the mean size, and at most 0.18 eV). Harder searches on other potentials found a form over 0.05 eV lower, in the bulk or at the interface, in none of 20 random cases, and on the faces in 4 of 20. None of those tests had a compound wire or SiO2. An added guest in a conducting compound has many forms. In MoSi2 and WSi2 a defect's energy can converge slowly with the cell's size. So a weak binding's sign may differ at a lower coverage. ", "lab_check": "Too few measurements could be compared to pass or fail our segregation energies at interfaces. Against the only one, a loosely measured enthalpy at Al's interface with Al₂O₃, r²SCAN bound the guest too weakly, by 57% of the measured size.", "clean_interface": {"method": "r²SCAN", "surface_cells_of_wire_and_partner": [9, 7], "angle_between_their_shortest_lattice_vectors_deg": 19.0, "wire_strain_percent": 0, "partner_principal_strains_percent": [4.4, 4.0], "wire_thickness_A": 11.6, "partner_thickness_A": 11.3, "wire_atoms_in_a_full_layer": 27, "wire_atoms_added_at_the_interface": 6, "wires_outer_layers": [{"atoms": 6, "spacing_from_the_partners_first_layer_A": 0.84}, {"atoms": 27, "spacing_from_the_partners_first_layer_A": 2.99}], "pairs_across_the_interface": {"Mo-O": {"shortest_A": 1.95, "within_2.64_A": {"pairs_per_nm2": 2.5, "mean_A": 2.26}}, "Mo-Si": {"shortest_A": 3.43}, "Si-O": {"shortest_A": 1.62, "within_2.12_A": {"pairs_per_nm2": 7.5, "mean_A": 1.64}}, "Si-Si": {"shortest_A": 2.95}}, "work_of_separation_J_m2": 5.44, "parted_face": "The faces keep the interface's own arrangement or number of atoms, so they aren't both perfect.", "work_of_adhesion_against_a_perfect_face_J_m2": 4.83, "work_of_parting_one_layer_within_the_wire_J_m2": 3.98, "bonds_that_the_partners_bare_face_formed_A": {"O-O": [1.45, 1.6, 1.61, 1.61, 1.61, 1.62]}, "partner": "Every layer of it has distorted, by 0.36 to 0.96 Å.", "found_by": "learned potentials' searches over translations and the number of the wire's formula units, with the lowest forms relaxed in r²SCAN. The orientation and termination were chosen, and the interface was kept sharp.", "antisites": "The clean interface already has Mo on a site of the crystal's Si (1.3 Å from the plane). Sites here are named by their atoms in the clean cell. So a guest or vacancy in such an atom's place is really on the other sublattice, and its binding includes that antisite's removal, while the other element in its place restores the crystal's order."}, "in_the_perfect_crystal": [{"form": "interstitial", "r²SCAN": {"nearest_site_of_the_clean_cell_A": 1.65, "guest_to_neighbours_A": {"Si": [1.79, 1.79], "Mo": [2.04, 2.04]}, "guest_Voronoi_volume_A3": 8.7, "largest_move_of_the_host_A": 0.22, "guest_Bader_charge_e": -1.67}}, {"form": "interstitial", "r²SCAN": {"nearest_site_of_the_clean_cell_A": 1.19, "guest_to_neighbours_A": {"Si": [1.6, 1.74], "Mo": [1.98]}, "guest_Voronoi_volume_A3": 9.4, "largest_move_of_the_host_A": 0.45, "guest_Bader_charge_e": -1.73, "above_the_lowest_eV": 0.14}}], "at_the_interface": [{"form": "interstitial, 0.9 Å from the plane, towards the SiO2", "such_places_per_nm2": 0.63, "r²SCAN": {"nearest_site_of_the_clean_cell_A": 1.91, "guest_to_neighbours_A": {"Si": [1.65, 1.68]}, "guest_Voronoi_volume_A3": 14.5, "largest_move_of_the_host_A": 1.25, "guest_Bader_charge_e": -1.68, "segregation_energy_eV": -5.1}}, {"form": "interstitial, on the plane", "such_places_per_nm2": 0.63, "r²SCAN": {"nearest_site_of_the_clean_cell_A": 1.75, "guest_to_neighbours_A": {"Si": [1.71, 1.71]}, "guest_Voronoi_volume_A3": 15.5, "largest_move_of_the_host_A": 0.49, "guest_Bader_charge_e": -1.65, "segregation_energy_eV": -4.9}}, {"form": "interstitial, 0.5 Å from the plane, towards the SiO2", "such_places_per_nm2": 0.63, "r²SCAN": {"nearest_site_of_the_clean_cell_A": 2.15, "guest_to_neighbours_A": {"Si": [1.67, 1.72]}, "guest_Voronoi_volume_A3": 14.2, "largest_move_of_the_host_A": 0.53, "guest_Bader_charge_e": -1.7, "segregation_energy_eV": -4.85}}, {"form": "interstitial, 1.0 Å from the plane, towards the SiO2", "such_places_per_nm2": 0.63, "r²SCAN": {"nearest_site_of_the_clean_cell_A": 2.42, "guest_to_neighbours_A": {"Si": [1.68, 1.7]}, "guest_Voronoi_volume_A3": 13.1, "largest_move_of_the_host_A": 0.86, "guest_Bader_charge_e": -1.69, "segregation_energy_eV": -4.78}}, {"form": "interstitial, 0.5 Å from the plane, towards the SiO2", "such_places_per_nm2": 0.63, "r²SCAN": {"nearest_site_of_the_clean_cell_A": 2.04, "guest_to_neighbours_A": {"Si": [1.66, 1.71]}, "guest_Voronoi_volume_A3": 14.7, "largest_move_of_the_host_A": 0.59, "guest_Bader_charge_e": -1.7, "segregation_energy_eV": -4.44}}, {"form": "interstitial, 0.4 Å from the plane, towards the SiO2", "such_places_per_nm2": 0.63, "r²SCAN": {"nearest_site_of_the_clean_cell_A": 1.33, "guest_to_neighbours_A": {"Si": [1.59], "Mo": [2.16]}, "guest_Voronoi_volume_A3": 16.9, "largest_move_of_the_host_A": 0.38, "guest_Bader_charge_e": -1.48, "segregation_energy_eV": -4.38}}], "lowest_form": {"segregation_energy_eV": {"r²SCAN": -5.1, "PBEsol": -4.73, "RPBE": -4.72}, "agreement": "The methods agree on the sign. In r²SCAN, PBEsol and RPBE the interface binds the guest. They span 0.38 eV, or 7% of the largest."}, "cohesion": {"method": "The cell is parted between its two materials by 13 Å of vacuum, with a dipole correction, and relaxed. The change in the work of separation is the guest's energy on the faces less that in its lowest form at the interface (Rice and Wang's measure), so a positive one strengthens it and a negative one embrittles it. This is ideal brittle parting, with no plasticity, and it matters only as far as the guest gathers there. r²SCAN relaxed 3 of the potential's forms on the faces. The two materials stay joined at the cell's second interface.", "lab_check": "This sort missed its lab check, of the sign of a guest's effect on adhesion. With the guest in the lowest form that counted on either face, r²SCAN (in some cases r²SCAN+rVV10) had the right sign in 12 of 13 cases where it lowers a measured adhesion, and in 6 of 11 where it raises one (3 of 11 before we found values on oxides' faces unsound, and stopped counting them). With the guest kept on the wire's face those were 9 of 13 and 9 of 11. Most of the measurements are loose, and a bare face can be far more reactive than a real one.", "doubts": ["The bare oxygen-rich face is far more reactive than a real one, and the lowest way of pairing its oxygens wasn't searched for.", "Some of these results are doubtful; see the notes after them."], "with_the_guest_on_the_face_of_the_wire": {"form": "added, 0.2 Å beneath the outermost plane of the face of MoSi2", "r²SCAN": {"guest_to_neighbours_A": {"Si": [1.65], "Mo": [2.19, 2.21]}, "largest_move_of_the_host_A": 0.36, "guest_Bader_charge_e": -1.44, "segregation_energy_eV": -4.75}, "change_in_work_of_separation_eV_per_guest": {"r²SCAN": 0.35, "PBEsol": 0.26, "RPBE": 0.22}, "at_this_coverage": {"r²SCAN": {"J_m2": 0.04, "percent_of_the_clean_work": 0.6}}, "agreement": "The methods agree on the sign. In r²SCAN, PBEsol and RPBE it raises the work of this parting, which may not be the easiest. They span 0.13 eV, or 37% of the largest."}, "with_the_guest_on_the_face_of_the_other_material": "No value is given. That parting may be the easier one.", "notes_on_the_results": {"doubts": ["Relaxed again without the guest, the host of the form on the MoSi2 ends in another form, 0.30 eV below the clean parted cell in r²SCAN. The guest's energies there count from that host. If it takes that form only once the guest has gone, they're too high by as much.", "The host's moves on the faces count from a stored cell, which moves by up to 0.2 Å with no guest.", "In r²SCAN, PBEsol and RPBE, on the faces, the cell without the guest is magnetic, and the guest can change its moments.", "The clean MoSi2 parts more easily within itself, so this isn't where the joint would break, and its own atoms may also gain by staying on the other face.", "So its faces are metastable, and the value of a guest that disturbs them is unsure by up to about 2.0 eV."]}}, "structure": {"about": "The lowest form at the interface, relaxed in r²SCAN, in Å, from the guest outwards. The interface is normal to z.", "cell": [[13.552, 0.0, 0.0], [6.744, 11.755, 0.0], [-0.234, 0.089, 22.927]], "atoms": "O 0.00 0.00 0.00; Si 1.56 0.02 -0.51; Si -1.24 -1.09 -0.30; O 2.16 1.09 0.57; O -0.50 -2.41 0.37; O -2.45 -0.69 0.75; Si 0.23 0.35 -2.73; O 0.43 1.34 2.62; Si 1.44 2.10 1.62; O 1.47 -1.88 2.20; Si 0.47 -2.99 1.51; O 0.56 3.27 0.90; O -2.26 1.49 2.16; Mo -1.91 -1.10 -2.72; Si -0.34 3.49 -0.42; Si 0.30 -2.37 -2.62; Si -2.03 1.50 -2.57; Si -3.30 0.46 1.47; Si -1.06 1.46 3.25; Mo 2.52 -0.96 -2.58; Mo 0.28 2.91 -2.66; Si 2.59 1.61 -2.63; O -1.28 0.16 4.16; O 1.47 -4.11 0.88; O -4.21 1.37 0.50; O -0.51 -3.67 2.59; Si 2.82 -1.71 3.10; O 2.64 2.82 2.39; O -1.71 4.21 0.14; O 4.11 -1.41 2.16; O 4.86 0.10 0.09; Si -4.15 0.18 -2.61; Si -1.81 -3.77 -2.58; O 2.67 -0.46 4.12; Si -0.83 -0.42 -4.89; O -4.36 -0.24 2.45; O -2.39 -2.28 3.78; O -1.17 2.84 4.06; Si 2.61 -3.58 -2.60; Mo 1.45 0.93 -4.86; Mo 4.86 0.24 -1.77; Si -2.05 -3.71 3.08; Si 1.80 -4.94 -0.47; Si -1.87 -1.18 4.84; Si 1.46 -1.69 -4.86; Si -1.99 4.16 -2.71; Si -0.82 2.22 -4.84; O -3.14 -4.02 1.93; Si -4.13 -2.40 -2.64; Si -4.90 2.50 -0.42; Si 5.36 -0.89 1.28; Si 2.67 4.19 -2.61; Mo 0.46 -5.03 -2.55; Mo -4.27 2.81 -2.70; Mo -0.78 -3.04 -4.88; O -4.99 -2.95 0.36; Mo -3.08 0.89 -4.89; O 3.06 -3.09 3.93; Si 4.77 -2.34 -2.60; Si 4.05 2.96 3.14; O -0.63 -1.79 5.67; Si -2.56 5.33 0.96; Si -3.06 -1.73 -4.89; Si 3.73 -0.38 -4.76; Si 0.24 5.49 -2.60; O -3.60 4.59 1.95; Si 3.46 0.62 5.04; O 4.27 1.68 4.11; Si 1.45 3.53 -4.88; Mo 4.85 2.85 -2.66; Si -4.34 -4.37 0.88; Si -0.54 4.16 4.76; O -0.08 5.26 3.66; O -3.76 -5.18 -0.40; O 5.30 3.05 2.12; O 3.32 -5.57 -0.10; Si 3.73 2.21 -4.83; O 2.36 1.48 5.90; Si -6.16 -2.12 -0.41; O -3.14 -0.71 5.76; Si -5.83 -0.15 3.12; Si 1.45 -4.34 -4.82; O 0.79 3.69 5.56; O 1.01 -3.91 5.38; O -2.05 -4.89 4.18; Si -3.09 3.49 -4.92; O 6.48 -0.04 2.09; Mo 3.71 -3.01 -4.86; Si 2.42 -4.35 4.72; Mo -0.82 4.82 -4.87; Mo -4.14 -4.99 -2.54; O 2.13 -5.55 3.69; Si 0.31 -2.87 6.41; O 3.91 4.33 3.96; Mo -6.46 -1.10 -2.61; Si -3.05 -4.35 -4.80; Si 0.34 0.26 -7.15; O -4.77 3.57 4.05; Si -5.34 -0.43 -4.85; O -5.88 1.17 4.03; Si 1.48 2.65 6.60; O 5.41 4.91 0.26; O -6.04 -1.48 3.97; Mo 4.81 5.40 -1.54; O -4.13 1.78 5.90; Si -0.80 -5.64 -4.80; Mo -1.93 -1.07 -7.13; O 4.56 -0.16 5.95; Si 6.30 3.95 1.21; Si -1.94 1.55 -7.12; Si 0.32 -2.37 -7.15; Si -5.35 2.18 -4.86; O 1.51 -2.10 7.15; Si -3.51 0.53 6.73; Mo 2.58 -1.06 -7.09; O -1.72 4.74 5.71; Si 7.02 1.49 -2.60; Si -5.33 2.35 4.95; Mo 0.32 2.86 -7.11; O 0.28 2.00 7.46; Si 2.57 1.54 -7.13; Mo 5.97 0.88 -4.88; O -7.42 -2.18 0.66; O -5.56 -5.16 1.68; Mo 3.69 4.84 -4.87; Mo -5.32 -3.04 -4.85; O -2.14 0.97 7.46; Si -6.41 -3.72 -2.60; O 7.32 2.97 0.39; O -5.22 -3.59 5.18; Si -1.92 -3.67 -7.13; Si -4.19 0.25 -7.14; O -0.65 -3.70 7.41; O 3.47 -4.89 5.83; Si 2.59 -3.66 -7.11; Si 5.93 3.51 -4.85; O -3.29 -3.52 6.96; Si -6.54 -2.88 4.57; Si -1.93 4.17 -7.15; Si -0.86 1.33 8.37; Si 4.22 5.54 4.96; Si 7.03 4.17 -2.65; Si 4.85 0.25 -7.10; Si 5.25 -1.45 6.68; Si -4.20 -2.38 -7.16; Si 2.60 4.18 -7.13; O 2.47 3.51 7.58; Mo 0.34 -4.99 -7.15; Mo -4.22 2.88 -7.14; O -7.12 -3.87 3.43; O 4.13 -2.17 7.58; Si 4.83 -2.37 -7.13; Si -4.49 -4.42 6.33; Si 2.66 -2.17 8.29; Si 0.31 5.47 -7.11; O 7.29 4.80 2.18; O -3.86 -5.80 5.77; Mo 4.83 2.86 -7.10; Si -6.89 -5.26 2.61; O -4.61 0.06 7.83; Si -5.29 -5.62 -4.83; Si -2.12 -3.82 8.04; Si -7.59 -1.71 -4.84; Si -2.58 5.72 6.69; O -0.24 0.08 9.19; Si -0.80 -0.38 -9.43; O 5.39 5.04 5.94; Mo 1.47 0.90 -9.34; O 6.96 2.85 5.81; O 5.04 2.97 7.57; Mo -4.17 -4.98 -7.13; O 2.52 -0.91 9.27; Mo -6.45 -1.07 -7.11; Si 1.49 -1.69 -9.42; Si -0.79 2.19 -9.44; O -3.70 4.91 7.56; Si 3.75 3.19 8.50; Mo -3.08 0.91 -9.32; Mo -0.79 -2.99 -9.38; O -7.71 -2.54 5.63; Si 6.14 3.86 6.75; O -1.39 2.34 9.54; Si -7.58 -4.33 -4.85; O -2.26 -2.83 9.32; Si 3.68 -0.41 -9.32; O -8.23 -5.46 1.69; Si -3.04 -1.70 -9.40; Si 1.42 3.48 -9.33; O 2.50 -3.54 9.15; Si 7.09 1.53 -7.09; Si 4.82 5.48 -7.12; O 3.38 1.96 9.51; Si -6.43 -3.67 -7.14; O -2.31 -5.34 8.56; Si 8.70 4.78 2.98; O -7.01 -1.00 7.58; Si 3.69 2.20 -9.45; Mo -8.74 -4.98 -2.70; Si -5.88 -0.52 8.61; O -5.62 -4.76 7.42; Si 1.45 -4.30 -9.44; Mo 3.73 -3.00 -9.33; Si -3.09 3.49 -9.40; Mo -0.83 4.81 -9.33; Mo 8.20 4.82 -4.88; Si -5.35 -0.42 -9.40; O 0.32 5.48 9.35; Si -3.05 -4.33 -9.48; Si 0.12 0.23 10.87; Si 7.10 4.18 -7.12; O -4.75 3.16 9.30; Si -0.81 -5.53 -9.41; Si -5.31 2.20 -9.45; Si 9.36 5.34 -2.69; Mo 5.99 0.89 -9.32; Mo 3.72 4.79 -9.35; O -5.38 -1.69 9.67; Mo -5.31 -3.01 -9.40; Si 2.26 1.68 10.92; O 4.22 4.28 9.66; Si -2.17 1.73 11.06; O 7.19 4.58 7.73; Si 5.96 3.39 -9.27; Mo 2.43 -0.92 11.26; Si 0.13 -2.27 11.37; Mo -2.18 -0.90 11.40; Si 2.43 -3.54 10.84; Si -2.16 -3.42 10.96; Mo 0.06 2.93 11.36; O 6.90 0.53 9.63; Si -2.33 -5.82 10.15; Si -6.85 -5.03 8.40; Si -7.55 -1.72 -9.36; Si -4.40 -2.26 11.11; Si -5.29 -5.63 -9.43; Si -4.31 0.39 11.45; Mo 0.07 -4.82 11.29; Mo -8.70 -4.97 -7.11; Si -9.82 -5.61 -4.87; Si 0.05 5.49 11.03; Si 4.83 0.24 -11.38; O -7.12 -3.77 9.40; Mo -4.40 2.89 11.22; Si -2.14 4.30 11.43; Si 2.44 4.18 -11.42; O -8.25 -5.32 7.65; Mo 4.59 2.84 11.31; Si 4.66 -2.36 11.44; Si -7.56 -4.35 -9.41; Si 8.59 4.55 8.53; Si 9.32 5.47 -7.15; Si 6.82 1.65 11.05; Mo -4.42 -4.89 11.33; Mo -6.72 -0.94 11.33; Mo 8.24 4.81 -9.46; Si -6.71 -3.68 11.08; Si 6.45 4.54 -11.24; O 8.38 5.67 9.72; Si -9.81 -5.60 -9.37; Mo -8.92 -4.90 11.41; Si 9.15 5.72 11.25"}, "run_times": ["relaxations with the learned potential PET-MAD, which propose the guest's sites, 4 runs (81 to 260 atoms): 119 to 2,176 s each on 16 vCPUs (AMD EPYC, AMD EPYC 9755).", "r²SCAN relaxation, 10 runs (81 to 82 atoms): 50 to 176 s each on 8 vCPUs (AMD EPYC).", "r²SCAN single point, with a search for lower electronic states, in the DFT code, 5 runs (81 to 82 atoms): 267 to 437 s each on 8 vCPUs (AMD EPYC).", "PBEsol stresses of the perfect crystal, for its lattice, in the DFT code (3 atoms): 20 s on 16 vCPUs (AMD EPYC).", "PBEsol single point, with a search for lower electronic states, in the DFT code, 4 runs (81 to 82 atoms): 125 to 253 s each on 8 vCPUs (AMD EPYC).", "RPBE stresses of the perfect crystal, for its lattice, in the DFT code (3 atoms): 19 s on 16 vCPUs (AMD EPYC).", "RPBE single point, with a search for lower electronic states, in the DFT code, 4 runs (81 to 82 atoms): 143 to 227 s each on 8 vCPUs (AMD EPYC).", "r²SCAN relaxation, 13 runs (260 to 261 atoms): 295 to 1,193 s each on 16 vCPUs (AMD EPYC, AMD EPYC 9755, Intel Xeon, Intel Xeon Platinum 8488C).", "r²SCAN single point, with a search for lower electronic states, in the DFT code, 6 runs (260 to 261 atoms): 1,027 to 3,473 s each on 32 vCPUs (AMD EPYC, Intel Xeon).", "r²SCAN relaxation, 10 runs (260 to 433 atoms): 20 to 87 s each on one H100.", "r²SCAN single point, with a search for lower electronic states, in the DFT code, 8 runs (260 to 433 atoms): 61 to 384 s each on one H100.", "PBEsol single point, with a search for lower electronic states, in the DFT code, 7 runs (260 to 433 atoms): 28 to 113 s each on one H100.", "PBEsol single point, with a search for lower electronic states, in the DFT code (260 atoms): 448 s on 32 vCPUs (AMD EPYC).", "RPBE single point, with a search for lower electronic states, in the DFT code, 7 runs (260 to 433 atoms): 34 to 133 s each on one H100.", "RPBE single point, with a search for lower electronic states, in the DFT code (260 atoms): 518 s on 32 vCPUs (Intel Xeon).", "r²SCAN relaxation, in which at least one calculation stopped for want of memory: 2,984 s on 16 vCPUs (Intel Xeon).", "rev-vdW-DF2 stresses of the perfect crystal, for its lattice, in the DFT code (3 atoms): 36 s on 16 vCPUs (Intel Xeon).", "rev-vdW-DF2 single point, with a search for lower electronic states, in the DFT code, 2 runs (81 to 82 atoms): 183 to 313 s each on 8 vCPUs (AMD EPYC, Intel Xeon).", "rev-vdW-DF2 single point, with a search for lower electronic states, in the DFT code, 2 runs (432 to 433 atoms): 29 to 45 s each on one H100."]}